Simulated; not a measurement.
{"formula": "Fe5Ni", "space_group": "P4/mmm", "property": "magnetocrystalline anisotropy and orbital moments", "method": {"name": "r²SCAN with spin–orbit coupling, in the projected form, by second variation, summed by tetrahedra", "program": "dft", "known_error": "On 20 ferromagnetic metals in our tests, given their measured structures and orders, it had the measured easy direction for 16 and the anisotropy constant within a factor of two for 10, but another order can reverse its sign. r²SCAN has no unique form for spins that can tilt. On 60 random magnets with small cells, in the DFT code but with smearing, older PAW data and coarser k-meshes, the spin–orbit part in its multicollinear form, which we trust less, differed from the projected form's by a median of 21%, and had the other sign for 6. In the projected form, second variation came within 10% of self-consistent runs for 56 of the 58 of those that had both."}, "notes": ["The anisotropy field is 2K/M, the magnetic hardness is √(K/μ₀M²), and the bound on the energy product is for a coercivity as large as that field.", "The anisotropy is for 0 K, and includes the dipolar energy. We haven't tested the orbital moments against measurements.", "An element's sites are numbered as they come in the structure.", "The remaining notes are on the crystal's structure and ground state.", "r²SCAN puts the magnetic metals Cr, Fe and Co too low in energy beside many of their compounds, so one that has been made can seem unstable, most of all where that element is among its competing phases.", "r²SCAN can give a metal moments that are too large, or that the real one lacks, and can choose the wrong order."], "caution": "The crystal's structure or ground state is in some doubt; see the notes after the results.", "structure": {"cell": {"a": 2.475, "c": 11.51}, "sites": [["Fe", "1a", 0, 0, 0], ["Fe", "2g", 0, 0, 0.345], ["Fe", "2h", 0.5, 0.5, 0.1733], ["Ni", "1d", 0.5, 0.5, 0.5]], "relaxed_in": "r²SCAN", "starting_structure": "a calculated one from the Alexandria database"}, "values": {"anisotropy_constant_MJ_per_m3": 0.14, "anisotropy_energy_meV_per_magnetic_atom": 0.01, "easy_axis": "c", "direction_is_clear_of_the_k_point_error": true, "anisotropy_field_T": 0.14, "magnetic_hardness_parameter": 0.17, "bound_on_the_energy_product_kJ_per_m3": 261, "spin_magnetisation_T": 2.41, "orbital_moments_μB": {"spins along c": {"Fe1": 0.045, "Fe2": 0.048, "Fe3": 0.047, "Ni": 0.041}, "spins along a": {"Fe1": 0.051, "Fe2": 0.05, "Fe3": 0.049, "Ni": 0.047}}}, "ground_state": {"method": "r²SCAN", "program": "dft", "energy_above_hull_meV_per_atom": 63, "magnetic_order": "ferromagnetic"}, "notes_on_the_results": {"notes": ["Spin–orbit coupling is added to the collinear state by second variation. In r²SCAN the spin moments within atomic spheres are Fe1 2.90, Fe2 2.90, Fe3 2.89, Ni 0.78 μB. The magnetic atoms are taken to be those of Fe1, Fe2, Fe3 and Ni.", "The easy axis is c. Spins at right angles to it, along a, cost 0.0102 meV per magnetic atom more, so K = 0.139 MJ/m³, to within about 0.022 from the k-points and how they are summed.", "In meV per magnetic atom, the energy along a less that along c is made of +0.0229 from spin–orbit coupling in second variation with smearing, +0.0012 from removing the smearing and −0.0140 from the dipolar fields between the atoms (without a sample's shape). Half the change in each element's spin–orbit energy is Fe +0.0193, Ni +0.0027. That splits what two elements cause together equally between them, and would add up to the first part if second order were exact.", "Orbital moments are means over a site's atoms, projected on orthogonalised (Löwdin) atomic orbitals, in second variation, and positive where parallel to the atom's spin.", "The dipolar part is summed over the spin density of the run without spin–orbit coupling. It leaves out each atom's field on itself, taking an atom to be all the points that lie nearest to it. With touching spheres as the atoms, it would be −0.0144 meV per magnetic atom, in place of −0.0140.", "In its projected form, r²SCAN sees the spin density only along the direction that is being tested, so a tilt of the spins away from that direction has no exchange field.", "The finest k-mesh has 5,184 points. The directions' energies are summed on it by tetrahedra, which have no smearing but converge more slowly with the k-mesh. The density, the spin and orbital moments and the elements' shares have a Gaussian smearing of 0.1 eV. The PAW data and the cutoff, of 561 eV, are the defaults of the DFT code.", "The remaining notes are on the crystal's structure and ground state.", "Another structure of this formula, one from Alexandria in space group Cmmm, lies 55 meV per atom below the crystal."]}, "run_times": {"this_property": ["r²SCAN single point (6 atoms, 648 k-points, spin-polarised): 19 s on 4 vCPUs (Intel Xeon).", "NumPy and SciPy, dipolar sum over the spin density: 4 s on 4 vCPUs (Intel Xeon).", "r²SCAN single point with force-theorem magnetic anisotropy, continued from the converged state (6 atoms, 648 k-points, 5,184-point k-mesh for the non-self-consistent bands, spin-polarised): 2.6 min on 4 vCPUs (Intel Xeon).", "Together these used 12 vCPU-minutes."]}}